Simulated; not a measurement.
{"formula": "La6P2Te3Se", "space_group": "C2/m", "property": "electric field gradients and quadrupole couplings", "method": {"name": "r²SCAN+rVV10", "program": "dft", "known_error": "In our tests on 74 crystals, 83 quadrupole couplings of various elements lay typically 10% from the measured ones, and within 25% four times in five, though small ones can be far off."}, "notes": ["The gradients are for atoms at rest. Vzz is the tensor's principal value of largest size. A coupling is the size of eQVzz/h, for the isotope's tabulated quadrupole moment Q (Stone, IAEA, INDC(NDS)-0833, 2021). A site's number counts its element's sites in the structure's order.", "Spin–orbit coupling is left out, which can move the gradients at and beside Te. In our tests it moved some heavy elements' by next to nothing, and Bi's in Bi₂Se₃ by over half."], "caution": "Some of these results are doubtful; see the notes after them.", "structure": {"cell": {"a": 19.432, "b": 4.371, "c": 8.96, "beta": 105.01}, "sites": [["La", "4i", 0.1646, 0, 0.6086], ["La", "4i", 0.1749, 0, 0.0644], ["La", "4i", 0.4894, 0, 0.2577], ["P", "4i", 0.3331, 0, 0.1669], ["Te", "2a", 0, 0, 0], ["Te", "4i", 0.3361, 0, 0.6666], ["Se", "2c", 0, 0, 0.5]], "relaxed_in": "r²SCAN+rVV10", "starting_structure": "a calculated one from the Alexandria database"}, "values": {"sites": {"La1": {"Vzz_1e21_V_per_m2": 4.43, "asymmetry": 0.07, "Vzz_axis": "along its bonds to Se and Te", "isotope": "139La", "quadrupole_coupling_size_MHz": 22.1, "highest_NQR_line_MHz": 4.73}, "La2": {"Vzz_1e21_V_per_m2": 0.86, "asymmetry": 0.38, "Vzz_axis": "at 65° to its shortest bond (to P)", "isotope": "139La", "quadrupole_coupling_size_MHz": 4.3, "highest_NQR_line_MHz": 0.907}, "La3": {"Vzz_1e21_V_per_m2": -4.01, "asymmetry": 0.09, "Vzz_axis": "along its bonds to P and Te", "isotope": "139La", "quadrupole_coupling_size_MHz": 20.0, "highest_NQR_line_MHz": 4.28}, "P": {"Vzz_1e21_V_per_m2": 0.34, "asymmetry": 0.22}, "Te1": {"Vzz_1e21_V_per_m2": 1.47, "asymmetry": 0.7}, "Te2": {"Vzz_1e21_V_per_m2": 1.45, "asymmetry": 0.38}, "Se": {"Vzz_1e21_V_per_m2": 0.32, "asymmetry": 0.69}}}, "ground_state": {"method": "r²SCAN+rVV10", "program": "dft", "energy_above_hull_meV_per_atom": 0, "magnetic_order": "none"}, "notes_on_the_results": {"notes": ["At P, Te1, Te2 and Se, a coarser mesh of k-points may change the gradient by up to a quarter, or by 0.04 × 10²¹ V/m² where it is small."]}, "run_times": {"this_property": ["r²SCAN+rVV10 single point with electric field gradients, 2 runs (12 atoms): 23 s (288 k-points) and 35 s (525 k-points) on 16 vCPUs (AMD EPYC)."]}}